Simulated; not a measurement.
{"formula": "HfTiZnIn", "space_group": "P4mm", "property": "electric field gradients and quadrupole couplings", "method": {"name": "r²SCAN", "program": "dft", "known_error": "In our tests on 74 crystals, none a known magnet or with a U, 83 quadrupole couplings lay typically 10% from the measured ones, but small ones can be far off, and in four salts with nearly degenerate d orbitals Fe's Mössbauer splittings were mostly 1.6 to 3 times too large."}, "notes": ["The gradients are for atoms at rest. Vzz is the tensor's principal value of largest size. A coupling is the size of eQVzz/h, for the isotope's tabulated quadrupole moment Q (Stone, IAEA, INDC(NDS)-0833, 2021).", "Spin–orbit coupling is left out, which can move the gradients at and beside Hf and In. In our tests it moved some heavy elements' by next to nothing, and Bi's in Bi₂Se₃ by over half.", "The gradients are those of the magnetic state, whose order, uneven filling of the orbitals or slight distortion can give a site a gradient or an asymmetry that the structure's symmetry forbids. Where it makes a site's atoms differ, the largest is given. An NQR line leaves out the hyperfine field of that order, which would split it.", "The remaining notes are on the crystal's structure and ground state.", "r²SCAN can give a metal moments that are too large, or that the real one lacks, and can choose the wrong order."], "caution": "Some of these results are doubtful; see the notes after them.", "values": {"sites": {"Hf": {"Vzz_1e21_V_per_m2": 12.8, "asymmetry": 0.0, "isotope": "177Hf", "quadrupole_coupling_size_MHz": 1046, "highest_NQR_line_MHz": 224}, "Ti": {"Vzz_1e21_V_per_m2": 0.84, "asymmetry": 0.0, "isotope": "49Ti", "quadrupole_coupling_size_MHz": 5.04, "highest_NQR_line_MHz": 1.08}, "Zn": {"Vzz_1e21_V_per_m2": -5.18, "asymmetry": 0.0, "isotope": "67Zn", "quadrupole_coupling_size_MHz": 15.3, "highest_NQR_line_MHz": 4.59}, "In": {"Vzz_1e21_V_per_m2": -12.5, "asymmetry": 0.0, "Vzz_axis": "along c", "isotope": "115In", "quadrupole_coupling_size_MHz": 234, "highest_NQR_line_MHz": 39.0}}}, "structure": {"cell": {"a": 2.992, "c": 8.264}, "sites": [["Hf", "1a", 0, 0, 0], ["Ti", "1a", 0, 0, 0.4521], ["Zn", "1b", 0.5, 0.5, 0.233], ["In", "1b", 0.5, 0.5, 0.7166]], "relaxed_in": "r²SCAN", "starting_structure": "a calculated one from the Alexandria database"}, "ground_state": {"method": "r²SCAN", "program": "dft", "energy_above_hull_meV_per_atom": 43, "magnetic_order": "ferromagnetic", "kind_of_order_is_decided_in_this_method": false}, "notes_on_the_results": {"notes": ["By Löwdin's projections, In's p orbital along the axis of Vzz holds 1.04 electrons, and the two across it 0.75 each on average. These counts move charge from anions to cations, so they compare only between sites with like neighbours, and to about 0.03 electron. In our tests such counts followed large changes of a gradient, but not always those of about 10%.", "At Hf, Ti and Zn, a coarser mesh of k-points may change the gradient by up to a quarter, or by 0.04 × 10²¹ V/m² where it is small.", "The remaining notes are on the crystal's structure and ground state.", "The magnetic order is undecided, since the lowest states are too close to rank with confidence."]}, "run_times": {"this_property": ["r²SCAN single point with electric field gradients, 2 runs (4 atoms, spin-polarised): 59 s (5,054 k-points) and 2.4 min (13,520 k-points) on 16 vCPUs (AMD EPYC).", "r²SCAN single point (4 atoms, 3,072 k-points, spin-polarised): 2.8 min on 4 vCPUs (AMD EPYC).", "Together these used 66 vCPU-minutes."]}}